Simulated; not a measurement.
{"step": "MoO2Br* → MoO2* + Br*", "face": "β-Mo₂N(001)", "about": "Part of a network of reactions for the thermal atomic layer deposition of Mo2N on itself. The slab was cut from the crystal at rev-vdW-DF2's lattice (a = 4.244, c = 7.987 Å), and is 10.3 Å thick, with its lowest 67% of atoms held and Mo and N outermost. In rev-vdW-DF2 it had the lowest surface energy of 12 endings with the film's own formula, of 8 low-index faces that aren't polar, each in its smallest cell. In rev-vdW-DF2's tests of this slab with Cl, CO and an adatom, a finer k-mesh than the energies' moved an energy of adsorption by up to 0.03 eV (1.3%), a wider cell (where the site was the same) by 0.01 eV (0.4%), and more held layers by 0.01 eV (0.6%), where the percentages are of those energies' mean size. In rev-vdW-DF2 3.5% of the bulk crystal's phonon modes are imaginary, down to 125i cm⁻¹, so it may distort, though this slab didn't. By that functional's static energies this ending would take up more N wherever the film is stable, so a lone fragment here binds to a face that would probably be partly covered. Vibrations are taken on a rigid slab, so by the reduced mass the stretch of a bond to one of its N, other than H's, can be a quarter or more too low. The film is taken to be this form of the crystal, though it may grow in another, or be amorphous.", "method": "Plane-wave PAW DFT in our DFT code. rev-vdW-DF2 made the structures and vibrations, from starts that learned potentials proposed, and r²SCAN+rVV10, optB88-vdW and RPBE are single points on those structures. optB88-vdW is close kin to rev-vdW-DF2, so their agreement shows little, and RPBE has no dispersion, so it binds large fragments too weakly. A star marks what is adsorbed. Each fragment is alone in its cell on a clean face, where a film that grows is crowded and rough. Energies are electronic, with no zero-point energy unless they say so. The slab is Mo72N36, with its lowest 72 atoms held, in a cell of 1.08 nm² by 25 Å, with a dipole correction. Its k-mesh is 2×2 shifted for structures and 3×3 shifted for energies, which are extrapolated from a Gaussian smearing of 0.2 eV. Each energy had a search for lower electronic states. rev-vdW-DF2's also tested for a magnet, and the other methods have spin only where it found one. Wavenumbers are with the slab held still, so by the reduced mass the stretch of a bond to one of its atoms is too low, by up to about half where that atom is much the lighter. Reactants and products are each at their lowest found, and apart, from runs that aren't among those timed here. Atoms count as bonded within 1.22 times the sum of their covalent radii plus 0.1 Å, and hollows of different stacking aren't told apart.", "search": "The learned potential PET-MAD began 18 scans and 40 guesses with the bonds half made, and refined the lowest, which it also tried at 24 other places. Another learned potential climbed from 32 copies of the lowest tops. DFT tried 2 of the lowest paths, and a lower one may exist. Moves between sites and conformers are taken to be faster than the step. One calculator jumped between all these structures, which is the likely cause of any warning on its trajectory's energy.", "known_errors": ["Against 15 barriers of small molecules on Ru, Rh, Ir and NiAl, derived from measurements (three are those of functionals that match molecular beams, one of them RPBE), the mean absolute error was 0.41 eV (46% of the mean size) in rev-vdW-DF2, 0.50 (55%) in r²SCAN+rVV10, 0.35 (39%) in optB88-vdW and 0.16 (18%) in RPBE. On average rev-vdW-DF2 put the 7 from the gas 0.56 eV (77%) too low, the 5 splittings on the surface 0.29 eV (31%) too low and the 3 recombinations 0.28 eV (22%) too high. In rev-vdW-DF2, 29 differences between them of over 0.2 eV (0.87 on average) were 58% off, and 86% had the right sign. So rev-vdW-DF2 missed our pass mark (0.2 eV and 25%, with differences under 50% off and 85% right in sign). RPBE met it. Trends between faces are barely tested. No measured case had a halogen, a precursor or a large ligand, or was on Mo or a silicide.", "In all 26 whole reactions that were checked against tabulated enthalpies (of metal halides, carbonyls and RuO₄), all four methods put the way from the gaseous precursor to the film too far uphill, by a mean 1.6 to 1.9 eV a molecule (47% to 57% of the mean size). Their spread doesn't show this error, and how it's shared among the steps is unknown.", "A random 162 steps were searched again on PET-MAD alone, about three times as hard and from another seed. In rev-vdW-DF2 its top was over 0.1 eV lower (about 14% of a typical barrier) in 24, and that much higher in 11. Only 10 of the lower ones were converged saddles that lead to the products, and those were at most 0.5 eV lower.", "As a test of the program alone, VASP made r²SCAN+rVV10 single points on the same structures for 1099 steps of smaller fragments without spin. Its barriers differed from our DFT code's by a mean 0.004 eV (0.6% of their mean size), and by at most 0.03."], "outcome": "The top is a saddle that was converged on DFT's forces, with a negative curvature along its mode. DFT relaxations from its two sides gave the structures before and after it. Those could stop at 0.05 eV/Å, so either may be a shelf and no true minimum.", "top_above_the_reactants_eV": {"r²SCAN+rVV10": 0.64, "RPBE": 0.66}, "reaction_energy_eV": {"rev-vdW-DF2": -0.59, "r²SCAN+rVV10": -0.6, "optB88-vdW": -0.55, "RPBE": -0.41, "range": "0.19 eV, 35% of their mean size (0.05 eV without RPBE)", "signs": "agree"}, "rates": {"about": "By transition-state theory, at kT/h over the highest in free energy of the top and the two sides, with no tunnelling, diffusion or count of equivalent paths. Where two fragments meet, a constant is per site, and is to be multiplied by both coverages. The adsorbate's atoms vibrate harmonically on a rigid slab, with imaginary modes and those under 50 cm⁻¹ raised to that, which understates the entropy of what is loosely bound.", "°C": [200, 300, 400], "forward": {"rev-vdW-DF2_zero_point_change_to_the_top_eV": -0.02, "rev-vdW-DF2_prefactor_over_the_top_at_300_°C_per_s": "3.8e+12", "log10_rate_constant_per_s": {"rev-vdW-DF2": [6.5, 7.6, 8.4], "r²SCAN+rVV10": [5.9, 7.1, 7.9], "optB88-vdW": [6.6, 7.6, 8.4], "RPBE": [5.7, 6.9, 7.7], "range": [0.9, 0.7, 0.7], "range_without_RPBE": [0.7, 0.5, 0.5]}}, "backward": {"rev-vdW-DF2_zero_point_change_to_the_top_eV": 0.0, "rev-vdW-DF2_prefactor_over_the_top_at_300_°C_per_s": "1.8e+12", "log10_rate_constant_per_s": {"rev-vdW-DF2": [-0.2, 2.0, 3.5], "r²SCAN+rVV10": [-0.9, 1.4, 3.0], "optB88-vdW": [0.2, 2.3, 3.8], "RPBE": [0.8, 2.8, 4.2], "range": [1.7, 1.4, 1.2], "range_without_RPBE": [1.1, 0.9, 0.8]}}}, "in_rev-vdW-DF2": {"apart": {"MoO2Br*": "Mo to 4 Mo; Br to 1 Mo; O to 1 Mo (×2)", "MoO2*": "Mo to 4 Mo; O to 1 Mo (×2)", "Br*": "Br to 4 Mo"}, "along_the_path": {"before": {"eV_against_the_top_on_the_structures_mesh": -0.48, "parting_Mo1–Br2_Å": 2.56, "bonded": "Mo to 4 Mo; Br to 1 Mo; O to 1 Mo (×2)"}, "top": {"eV_against_the_top_on_the_structures_mesh": 0.0, "parting_Mo1–Br2_Å": 3.43, "bonded": "Mo to 4 Mo; Br to 2 Mo; O to 1 Mo (×2)"}, "after": {"eV_against_the_top_on_the_structures_mesh": -0.09, "parting_Mo1–Br2_Å": 4.25, "bonded": "Mo to 4 Mo; Br to 4 Mo; O to 1 Mo (×2)"}}, "at_the_top": {"bonds_to_the_slab_Å": {"Mo1–Mo(s)": [2.72, 2.76, 2.8, 2.99], "Br2–Mo(s)": [2.63, 2.98], "O3–Mo(s)": [2.0], "O4–Mo(s)": [2.03]}, "own_bonds_Å": {"Mo1–O3": 1.85, "Mo1–O4": 1.8}, "bader_charge_e": -1.27, "bader_charges_e": {"Mo1": 1.15, "Br2": -0.54, "O3": -0.95, "O4": -0.93}, "work_function_eV": {"clean": 4.15, "with_it": 4.49}, "d_band_centre_of_the_bonded_atoms_when_clean_eV": -0.31, "largest_move_of_a_slab_atom_Å": 0.19, "wavenumbers_cm-1": "57i 54 102 115 150 166 208 278 401 433 665 735", "structure_Å": "Mo1 0.00 0.00 1.68; Br2 -2.68 -2.12 2.01; O3 1.05 -1.51 1.83; O4 1.18 1.36 1.80; Mo(s) 1.37 1.45 -0.22; Mo(s) -1.62 -1.52 -0.33; Mo(s) 1.31 -1.51 -0.15; Mo(s) -1.51 1.37 -0.24; Mo(s) -4.56 -1.60 -0.24"}}, "run_times": ["a search for a fragment's poses with the learned potential PET-MAD (112 atoms): 1,186 s on 16 vCPUs (Intel Xeon).", "a search for a step's saddles with the learned potential PET-MAD (112 atoms): 1,486 s on 16 vCPUs (Intel Xeon).", "rev-vdW-DF2 search for a saddle and its ends in our DFT code, with the learned potential PET-MAD choosing the steps (112 atoms): 7,331 s on 16 vCPUs (AMD EPYC).", "rev-vdW-DF2 relaxation of a slab in our DFT code (108 atoms): 56 s on 16 vCPUs (AMD EPYC).", "rev-vdW-DF2 single point on a slab in our DFT code, with a search for lower electronic states, 2 runs (108 atoms): 35 to 473 s each on 16 vCPUs (AMD EPYC, Intel Xeon).", "r²SCAN+rVV10 single point on a slab in our DFT code, with a search for lower electronic states, 2 runs (108 to 112 atoms): 219 to 332 s each on 16 vCPUs (AMD EPYC, Intel Xeon).", "optB88-vdW single point on a slab in our DFT code, with a search for lower electronic states, 2 runs (108 to 112 atoms): 113 to 247 s each on 16 vCPUs (AMD EPYC, Intel Xeon).", "RPBE single point on a slab in our DFT code, with a search for lower electronic states, 2 runs (108 to 112 atoms): 134 to 180 s each on 16 vCPUs (Intel Xeon).", "searches for saddles and their ends with a learned potential, and not DFT (112 atoms): 18 s on one shared H100.", "rev-vdW-DF2 single point on a slab in our DFT code, with a search for lower electronic states (112 atoms): 429 s on 32 vCPUs (Intel Xeon).", "rev-vdW-DF2 force constants of an adsorbate by finite differences in our DFT code (112 atoms): 636 s on 16 vCPUs (AMD EPYC)."]}